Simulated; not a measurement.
{"formula": "Dy2ZnS4", "space_group": "Pnma", "property": "point defect", "of": {"defect": "Dy on Zn's site"}, "method": {"name": "HSE06 supercell at one k-point, with the atoms held where r²SCAN left them after a search in PBEsol, and corrected for its size, with the 4f electrons of Dy held in the core, as many as Dy³⁺ has", "program": "VASP 6.6.1, with our DFT code for the band gap and the permittivities, and pydefect 0.10.1 for the correction", "known_error": "This sort of defect wasn't checked systematically, but donors' levels deeper than 0.1 eV were 0.3 eV from measured ones on average, and anion vacancies' 0.5 eV; any level at which the 4f shell of Dy gains or loses an electron is missing, and so is any charge that needs one."}, "notes": ["Charges from +1 to −1 were calculated, in a supercell of 56 atoms whose images lie 10.1 Å apart. There, at one mean-value k-point, away from Γ, VASP relaxed eleven defect structures with PBEsol, and then, with r²SCAN, the best at each charge that the defect held. A relaxation stops, often at its first step in the second functional, once it is predicted to gain under 4 meV more in the first or 8 meV in the second, and that gain is counted. One that runs out of steps may have up to 50 meV left. The size correction (after Kumagai and Oba) uses a static permittivity of 12.2 to 14.8 by axis.", "Only the nearest neighbours are listed, so longer bonds may be left out.", "The remaining notes are on the crystal's structure and ground state.", "Dy is calculated as trivalent, with its 4f electrons held in the core, so their moment and levels are left out. Its PAW file is pslibrary's, regenerated with an added f projector that was set by agreement with VASP.", "The gap in r²SCAN is usually too narrow, but the 4f levels that are left out, above all Pr's and Tb's, can really lie inside a wide gap, and make the real one narrower still."], "caution": "Some of these results are doubtful; see the notes after them.", "values": {"host_band_gap_eV": 3.32, "stable_charges": [1, 0], "further_charges_may_be_stable": true, "transition_levels": [{"charges": "+1/0", "above_valence_band_eV": null, "below_conduction_band_eV": null}]}, "structure": {"cell": {"a": 13.49, "b": 7.879, "c": 6.301}, "sites": [["Dy", "4a", 0, 0, 0], ["Dy", "4c", 0.2336, 0.25, 0.4939], ["Zn", "4c", 0.4081, 0.25, 0.911], ["S", "4c", 0.069, 0.25, 0.7419], ["S", "4c", 0.4098, 0.25, 0.2731], ["S", "8d", 0.1681, 0.5154, 0.2454]], "relaxed_in": "r²SCAN", "starting_structure": "a calculated one from the Materials Project"}, "ground_state": {"method": "r²SCAN", "program": "our DFT code", "energy_above_hull_meV_per_atom": 19, "magnetic_order_without_4f_moments": "none"}, "notes_on_the_results": {"notes": ["VASP then ran HSE06 on two of the defect's structures and on the perfect cell, with the atoms held. Those are the states that were stable in r²SCAN or might become so, and the hybrid hasn't tested any other charge. The valence-band top is the perfect cell's highest level, moved by r²SCAN's step from its k-point to the true top, and the gap of 3.3 eV is HSE06's by our DFT code. The 4f electrons of Dy are held in the core, so any band edge, level or trapping that they would bring is left out.", "The study in r²SCAN has these doubts. At a charge of −1, but for the move of the conduction-band bottom to HSE06's, electrons are bound hardly more deeply than in the perfect crystal, if at all, and may lie on the host. So that charge isn't counted. Whether a charge more negative than 0 is stable isn't known, since that turns on an energy that this method can't give. The hybrid ran only on its structures, so a level beside a charge of −1 isn't settled here either.", "As the Fermi level rises through the gap, the defect's charge goes from +1 to 0. (+1/0) isn't settled: at a charge of 0, the search for a trapped electron found only one that has at most a quarter of its orbital on any one atom, and whose depth this method can't give. Whatever that state's energy, the charges +1 and −1 cross 3.31 eV above the valence-band top and 0.01 eV below the conduction-band bottom, so the donor level is at least that deep. It isn't known whether the defect can turn negative.", "Counting from the valence-band top, the study from r²SCAN's energies, in the same gap, has (+1/−1) unsettled at 3.26 eV. Not all of that study's levels are settled.", "At a charge of +1, it has 4 S at 2.52 to 2.58 Å, where Zn had 4 S at 2.28 to 2.38 Å.", "HSE06 often makes so wide a gap too narrow, by a few tenths of an eV or, in the widest, by over 2 eV, so levels may lie further from one edge or both than is given, and one just inside the true gap may be missed.", "The remaining notes are on the crystal's structure and ground state.", "Learned potentials relaxed some other structures of this formula and put them higher, and DFT didn't calculate them, so one may still be lower."]}, "run_times": {"this_property": ["Our DFT code, r²SCAN single point (28 atoms, 18 k-points): 33 s on 4 vCPUs (Intel Xeon).", "Our DFT code, HSE06 single point (28 atoms, 18 k-points): 2.7 min on 32 vCPUs (Intel Xeon).", "Our DFT code, r²SCAN single point with band energies (28 atoms, 32 k-points, bands at 4 k-points): 10 s on 16 vCPUs (AMD EPYC).", "Our DFT code, r²SCAN DFPT Γ-point phonons, permittivity and Born charges with their ground state (28 atoms, 24 k-points, 192-point k-mesh for the field's response in a reduced basis): 13 min on 16 vCPUs (AMD EPYC).", "pydefect, finite-size charge corrections, 17 runs: 2 to 5 s each on 4 vCPUs, summing to 53 s.", "Its runs, timed or not, include those on the perfect crystal, and the semilocal search for the defect's structures."]}}